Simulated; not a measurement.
{"formula": "MnPt5Sb", "space_group": "P4/mmm", "property": "electric field gradients and quadrupole couplings", "method": {"name": "r²SCAN", "program": "dft", "known_error": "These runs use the DFT code's usual PAW data, as the ground state did."}, "notes": ["The gradients are for atoms at rest. Vzz is the tensor's principal value of largest size. A coupling is the size of eQVzz/h, for the isotope's tabulated quadrupole moment Q (Stone, IAEA, INDC(NDS)-0833, 2021). A site's number counts its element's sites in the structure's order.", "Spin–orbit coupling is left out, which can move the gradients at and beside Pt and Sb. In our tests it moved some heavy elements' by next to nothing, and Bi's in Bi₂Se₃ by over half.", "The gradients are those of the magnetic state, whose order, uneven filling of the orbitals or slight distortion can give a site a gradient or an asymmetry that the structure's symmetry forbids. Where it makes a site's atoms differ, the largest is given. An NQR line leaves out the hyperfine field of that order, which would split it.", "The remaining notes are on the crystal's structure and ground state.", "r²SCAN can give a metal moments that are too large, or that the real one lacks, and can choose the wrong order."], "caution": "Some of these results are doubtful; see the notes after them.", "values": {"sites": {"Mn": {"Vzz_1e21_V_per_m2": -0.3, "asymmetry": 0.0, "isotope": "55Mn", "quadrupole_coupling_size_MHz": 2.36, "highest_NQR_line_MHz": 0.707}, "Pt1": {"Vzz_1e21_V_per_m2": -7.2, "asymmetry": 0.0, "Vzz_axis": "along c"}, "Pt2": {"Vzz_1e21_V_per_m2": 10.3, "asymmetry": 0.2, "Vzz_axis": "along c"}, "Sb": {"Vzz_1e21_V_per_m2": -3.44, "asymmetry": 0.0, "isotope": "121Sb", "quadrupole_coupling_size_MHz": 45.2, "highest_NQR_line_MHz": 13.5}}}, "structure": {"cell": {"a": 3.941, "c": 7.597}, "sites": [["Mn", "1a", 0, 0, 0], ["Pt", "1c", 0.5, 0.5, 0], ["Pt", "4i", 0, 0.5, 0.2574], ["Sb", "1d", 0.5, 0.5, 0.5]], "relaxed_in": "r²SCAN", "starting_structure": "a calculated one, made by putting other elements into a structure from the Materials Project or the Crystallography Open Database and relaxing it with the learned potential PET-OMat"}, "ground_state": {"method": "r²SCAN", "program": "dft", "energy_above_hull_meV_per_atom": 0, "magnetic_order": "ferromagnetic"}, "notes_on_the_results": {"notes": ["By Löwdin's projections in the DFT code, Pt1's d orbitals hold 9.09 electrons, and dxy + dx²−y² − (dxz + dyz)/2 − dz² is +0.04, with z along the axis of Vzz; Pt2's d orbitals hold 9.08 electrons, and dxy + dx²−y² − (dxz + dyz)/2 − dz² is −0.04, with z along the axis of Vzz. These counts move charge from anions to cations, so they compare only between sites with like neighbours, and to about 0.03 electron. A positive imbalance makes Vzz more positive, but uneven p orbitals, which aren't counted, often outweigh it.", "The gradient at Pt1 and Pt2 is what is left of large parts that cancel.", "At Mn and Sb, a coarser mesh of k-points may change the gradient by up to a quarter, or by 0.04 × 10²¹ V/m² where it is small.", "We haven't compared a gradient at Pt1 and Pt2 with measurement, so the known error doesn't cover it."]}, "run_times": {"this_property": ["r²SCAN single point with electric field gradients (7 atoms, 3,388 k-points, spin-polarised): 76 s on 16 vCPUs (Intel Xeon).", "r²SCAN single point with electric field gradients on a coarser k-mesh as a check (7 atoms, 1,536 k-points, spin-polarised): 3.8 min on 4 vCPUs (Intel Xeon).", "r²SCAN single point (7 atoms, 784 k-points, spin-polarised): 73 s on 4 vCPUs (AMD EPYC).", "Together these used 40 vCPU-minutes."]}}